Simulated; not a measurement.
{"series": "Fluorite oxides with 4 Gd on cation sites and 2 anion vacancies, in a cell of 32 formula units, as a (111) film at -2% strain", "what_changes": "the host", "about": "These values are gathered from the members' own records, and the series may have further members that aren't given here. A pair of members is compared in the methods that have both. The methods disagree on it if two put it in opposite orders, each by more than any stated margin, and it's otherwise too close to tell if one is within that margin. Signs are counted likewise. A percentage is null where the mean size is within the margin. Agreement between methods doesn't show that they're right.", "quantities": [{"quantity": "the tetragonal (P4₂/nmc) phase's energy over that of the polar phase in the film's named orientation, in meV per formula unit", "methods_and_checks": ["DFT, from structures that the learned potential PET-MAD proposed. Each semilocal functional has its own relaxations, and any other method is a single point on those of r²SCAN+rVV10. A film is a bulk cell, strained from its own composition's stress-free polar phase. This phase takes its lowest orientation on that plane in r²SCAN+rVV10, while the polar one that it's set against isn't turned. The other methods mostly keep that orientation, which needn't be their lowest. The nearest checks against measurements follow, for r²SCAN+rVV10. The tetragonal phase's energy over the monoclinic's at 0 K, against the heats of that change in hot HfO2 and ZrO2: 28% too high on 2 values (mark 30%); the change is 98% off. This missed our marks. Whether the dopants with which one lab found a high remanent polarisation (Y, La, Sr, Ba, Nd, Sm and Er) favour polar over monoclinic HfO2, at 6.25%, more than those with a low one (Al, Ga, In, Mg, Co and Ni): 42 of 42 pairs go the right way. This met our marks. The order within either group wasn't tested. Which way HfO2's phases move with more Y, Sr, Ba, Mg or Ce, against experiment: 5 of 6 go the right way. This met our marks. The wrong one is Mg's."], "members": [{"member": "Hf0.5Zr0.5O2", "note": "In r²SCAN+rVV10 the tetragonal cell is nearer to the cubic phase than to the tetragonal one. Its own record lists a doubt. The cell that is listed as tetragonal is so only on average. It has distorted with the cell's own period, and only 57% of the Hf and Zr that could have eight bonds keep them. An undistorted tetragonal phase would lie higher.", "r²SCAN": -30.9, "PBEsol": -36.0, "LDA": -52.5, "HSE06": -34.1}, {"member": "HfO2", "note": "Its own record lists a doubt. The cell that is listed as tetragonal is so only on average. It has distorted with the cell's own period, and only 52% of the Hf and Zr that could have eight bonds keep them. An undistorted tetragonal phase would lie higher.", "r²SCAN": -21.3, "PBEsol": -24.9, "LDA": -36.7, "HSE06": -28.6}, {"member": "ZrO2", "note": "No value, as the polar phase relaxed to a structure nearer to the tetragonal phase."}]}, {"quantity": "the best-oriented polar phase's energy over that of the polar phase in the film's named orientation, in meV per formula unit", "methods_and_checks": ["DFT, from structures that the learned potential PET-MAD proposed. Each semilocal functional has its own relaxations, and any other method is a single point on those of r²SCAN+rVV10. A film is a bulk cell, strained from its own composition's stress-free polar phase. This phase takes its lowest orientation on that plane in r²SCAN+rVV10, while the polar one that it's set against isn't turned. The other methods mostly keep that orientation, which needn't be their lowest. The nearest checks against measurements follow, for r²SCAN+rVV10. The tetragonal phase's energy over the monoclinic's at 0 K, against the heats of that change in hot HfO2 and ZrO2: 28% too high on 2 values (mark 30%); the change is 98% off. This missed our marks. Whether the dopants with which one lab found a high remanent polarisation (Y, La, Sr, Ba, Nd, Sm and Er) favour polar over monoclinic HfO2, at 6.25%, more than those with a low one (Al, Ga, In, Mg, Co and Ni): 42 of 42 pairs go the right way. This met our marks. The order within either group wasn't tested. Which way HfO2's phases move with more Y, Sr, Ba, Mg or Ce, against experiment: 5 of 6 go the right way. This met our marks. The wrong one is Mg's."], "members": [{"member": "Hf0.5Zr0.5O2", "r²SCAN+rVV10": -0.1, "r²SCAN": -0.1, "PBEsol": -0.2, "LDA": -0.3, "HSE06": -0.3}, {"member": "HfO2", "r²SCAN+rVV10": -0.1, "r²SCAN": -0.1, "PBEsol": -0.2, "LDA": -0.3, "HSE06": -0.4}, {"member": "ZrO2", "note": "No value, as the polar phase relaxed to a structure nearer to the tetragonal phase."}], "agreement": {"margin": 2.0, "all methods": {"on_each_member's_sign": {"agree": 0, "disagree": 0, "too_close_to_tell": 2}, "on_each_pair's_order": {"agree": 0, "disagree": 0, "too_close_to_tell": 1}}, "r²SCAN against r²SCAN+rVV10": {"on_each_member's_sign": {"agree": 0, "disagree": 0, "too_close_to_tell": 2}, "on_each_pair's_order": {"agree": 0, "disagree": 0, "too_close_to_tell": 1}, "mean_difference": 0.0, "mean_absolute_difference_as_percent_of_the_mean_size": null, "mean_absolute_difference_in_changes_between_members_as_percent_of_their_mean_size": null}, "PBEsol against r²SCAN+rVV10": {"on_each_member's_sign": {"agree": 0, "disagree": 0, "too_close_to_tell": 2}, "on_each_pair's_order": {"agree": 0, "disagree": 0, "too_close_to_tell": 1}, "mean_difference": -0.1, "mean_absolute_difference_as_percent_of_the_mean_size": null, "mean_absolute_difference_in_changes_between_members_as_percent_of_their_mean_size": null}, "LDA against r²SCAN+rVV10": {"on_each_member's_sign": {"agree": 0, "disagree": 0, "too_close_to_tell": 2}, "on_each_pair's_order": {"agree": 0, "disagree": 0, "too_close_to_tell": 1}, "mean_difference": -0.2, "mean_absolute_difference_as_percent_of_the_mean_size": null, "mean_absolute_difference_in_changes_between_members_as_percent_of_their_mean_size": null}, "HSE06 against r²SCAN+rVV10": {"on_each_member's_sign": {"agree": 0, "disagree": 0, "too_close_to_tell": 2}, "on_each_pair's_order": {"agree": 0, "disagree": 0, "too_close_to_tell": 1}, "mean_difference": -0.25, "mean_absolute_difference_as_percent_of_the_mean_size": null, "mean_absolute_difference_in_changes_between_members_as_percent_of_their_mean_size": null}}}, {"quantity": "the polar phase's gap, in eV", "methods_and_checks": ["DFT, from structures that the learned potential PET-MAD proposed. Each semilocal functional has its own relaxations, and any other method is a single point on those of r²SCAN+rVV10. A film is a bulk cell, strained from its own composition's stress-free polar phase. The gap counts a defect's level. The nearest checks against measurements follow. The HSE06 gap, against a film of Hf0.5Zr0.5O2: 6% too high on 1 value (mark 10%). This met our marks."], "members": [{"member": "Hf0.5Zr0.5O2", "r²SCAN+rVV10": 4.17, "r²SCAN": 4.23, "PBEsol": 3.75, "LDA": 3.72, "HSE06": 5.32}, {"member": "HfO2", "r²SCAN+rVV10": 4.25, "r²SCAN": 4.33, "PBEsol": 3.83, "LDA": 3.8, "HSE06": 5.42}, {"member": "ZrO2", "note": "No value, as the polar phase relaxed to a structure nearer to the tetragonal phase."}], "agreement": {"margin": 0.03, "all methods": {"on_each_member's_sign": {"agree": 2, "disagree": 0}, "on_each_pair's_order": {"agree": 1, "disagree": 0}}, "r²SCAN against r²SCAN+rVV10": {"on_each_member's_sign": {"agree": 2, "disagree": 0}, "on_each_pair's_order": {"agree": 1, "disagree": 0}, "mean_difference": 0.07, "mean_absolute_difference_as_percent_of_the_mean_size": 1.7, "mean_absolute_difference_in_changes_between_members_as_percent_of_their_mean_size": 25.0}, "PBEsol against r²SCAN+rVV10": {"on_each_member's_sign": {"agree": 2, "disagree": 0}, "on_each_pair's_order": {"agree": 1, "disagree": 0}, "mean_difference": -0.42, "mean_absolute_difference_as_percent_of_the_mean_size": 10.0, "mean_absolute_difference_in_changes_between_members_as_percent_of_their_mean_size": 0.0}, "LDA against r²SCAN+rVV10": {"on_each_member's_sign": {"agree": 2, "disagree": 0}, "on_each_pair's_order": {"agree": 1, "disagree": 0}, "mean_difference": -0.45, "mean_absolute_difference_as_percent_of_the_mean_size": 10.7, "mean_absolute_difference_in_changes_between_members_as_percent_of_their_mean_size": 0.0}, "HSE06 against r²SCAN+rVV10": {"on_each_member's_sign": {"agree": 2, "disagree": 0}, "on_each_pair's_order": {"agree": 1, "disagree": 0}, "mean_difference": 1.16, "mean_absolute_difference_as_percent_of_the_mean_size": 27.6, "mean_absolute_difference_in_changes_between_members_as_percent_of_their_mean_size": 25.0}}}]}